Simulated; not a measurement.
{"formula": "CaAu3Al2", "space_group": "Pnma", "property": "Mössbauer parameters", "of": {"nucleus": "197Au"}, "method": {"name": "r²SCAN", "program": "dft", "known_error": "Those of linear gold(I) were 11 to 38% too small, and those of square-planar gold(III) up to 1.9 mm/s off, most of all where the measured one is near zero."}, "notes": ["Spin–orbit coupling is left out, which can move the gradients at and beside Au. In our tests it moved some heavy elements' by next to nothing, and Bi's in Bi₂Se₃ by over half.", "Where the asymmetry is near 1, the signs and Vzz's axis say little.", "The line was fitted to shifts from −1.47 to +2.45 mm/s, so one outside that range may be further off."], "structure": {"cell": {"a": 12.999, "b": 5.449, "c": 6.785}, "sites": [["Ca", "4c", 0.0921, 0.25, 0.1775], ["Au", "4c", 0.2756, 0.25, 0.8807], ["Au", "4c", 0.319, 0.25, 0.4778], ["Au", "4c", 0.4891, 0.25, 0.9073], ["Al", "8d", 0.1472, 0.5, 0.6674]], "relaxed_in": "r²SCAN", "starting_structure": "a guess, made by putting other elements into another crystal's structure, and relaxing or resizing it with learned potentials"}, "values": {"sites": {"Au1": {"isomer_shift_mm_per_s": null, "quadrupole_splitting_mm_per_s": -1.85, "Vzz_1e21_V_per_m2": -17.3, "asymmetry": 0.19, "Vzz_axis": "at 33° to its shortest bond (to Al)"}, "Au2": {"isomer_shift_mm_per_s": null, "quadrupole_splitting_mm_per_s": -2.66, "Vzz_1e21_V_per_m2": -22.1, "asymmetry": 0.93, "Vzz_axis": "at 36° to its shortest bond (to Al)"}, "Au3": {"isomer_shift_mm_per_s": null, "quadrupole_splitting_mm_per_s": 3.03, "Vzz_1e21_V_per_m2": 25.5, "asymmetry": 0.88, "Vzz_axis": "at 90° to its shortest bond (to Al)"}}}, "ground_state": {"method": "r²SCAN", "program": "dft", "energy_above_hull_meV_per_atom": 8, "magnetic_order": "none"}, "notes_on_the_results": {"notes": ["The parameters are for atoms at rest. Velocities are for the γ ray of 77.3 keV. The splitting has the sign of eQVzz, for the ground level's tabulated quadrupole moment Q of +547 mb (Stone, IAEA, INDC(NDS)-0833, 2021). A site's number counts its element's sites in the structure's order.", "At Au1 the isomer shift comes out as +4.07 mm/s.", "At Au2 the isomer shift comes out as +3.84 mm/s.", "At Au3 the isomer shift comes out as +4.17 mm/s.", "By Löwdin's projections in the DFT code, Au1's d orbitals hold 9.62 electrons, and dxy + dx²−y² − (dxz + dyz)/2 − dz² is +0.09, with z along the axis of Vzz; Au2's d orbitals hold 9.65 electrons, and dxy + dx²−y² − (dxz + dyz)/2 − dz² is +0.08, with z along the axis of Vzz; Au3's d orbitals hold 9.63 electrons, and dxy + dx²−y² − (dxz + dyz)/2 − dz² is −0.08, with z along the axis of Vzz. These counts move charge from anions to cations, so they compare only between sites with like neighbours, and to about 0.03 electron. A positive imbalance makes Vzz more positive, but uneven p orbitals, which aren't counted, often outweigh it.", "The isomer shift is against a source in Pt, from the density at the nucleus by a straight line that is fitted to the measured shifts of 12 sites. It misses those by nearly a fifth of their range, so the shift isn't given as a value."]}, "run_times": {"this_property": ["r²SCAN single point with electric field gradients (24 atoms, 400 k-points): 93 s on 4 vCPUs (Intel Xeon).", "r²SCAN single point with electric field gradients on a coarser k-mesh as a check (24 atoms, 210 k-points): 2.8 min on 4 vCPUs (Intel Xeon).", "r²SCAN single point (24 atoms, 210 k-points): 47 s on 16 vCPUs (Intel Xeon).", "Together these used 30 vCPU-minutes."]}}